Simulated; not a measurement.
{"series": "recombinative desorption, as the cover of the other sites changes (reaction: H* + H* → H₂(g); crystal: Ge; face: (001)-2×1; at neighbouring atoms of two dimers in one row (Ge–H and Ge–H))", "what_changes": "the cover of the other sites", "about": "These values are gathered from the members' own records, and the series may have further members that aren't given here. A pair of members is compared in the methods that have both. The methods disagree on it if two put it in opposite orders, each by more than any stated margin, and it's otherwise too close to tell if one is within that margin. Signs are counted likewise. A percentage is null where the mean size is within the margin. Agreement between methods doesn't show that they're right.", "quantities": [{"quantity": "the barrier from the lowest earlier minimum on the surface to the saddle, in eV", "methods_and_checks": [{"for": ["H"], "about": "Plane-wave PAW DFT on slabs in the DFT code, with no zero-point terms. A learned potential proposed the structures, r²SCAN+rVV10 converged them, and any other method is a single point on those. This sort of step missed our check against measurements. Against 6 measured barriers to the desorption of H₂ from Si, Ge and diamond, and of HCl and HBr from Ge, with zero-point terms added and the lowest of our mechanisms for each, r²SCAN+rVV10 was off by 0.33 eV on average (15% of their mean size), and too high in 4. On the same structures the error was 0.34 eV (15%) in HSE06-D3(BJ), 0.43 eV (19%) in rev-vdW-DF2, 0.49 eV (21%) in RPBE. Of 8 differences over 0.3 eV between those cases, r²SCAN+rVV10 had the right sign in 8, and was off by 0.63 eV (39%) on average. Most of the references rest on desorption peaks with an assumed prefactor, and are uncertain by about 15%. The largest misses, on diamond, are each for one mechanism. RPBE has no dispersion term, so can put a state that dispersion binds, as it does a large adsorbed molecule, far too high. The methods' agreement is therefore also counted without it. A value “on a cluster” is a hybrid's on the slab, corrected to the named method on a cluster that is cut from it, and so isn't independent of that hybrid's."}, {"for": ["none"], "about": "Plane-wave PAW DFT on slabs in the DFT code, with no zero-point terms. A learned potential proposed the structures, r²SCAN+rVV10 converged them, and any other method is a single point on those. This sort of step missed our check against measurements. Against 6 measured barriers to the desorption of H₂ from Si, Ge and diamond, and of HCl and HBr from Ge, with zero-point terms added and the lowest of our mechanisms for each, r²SCAN+rVV10 was off by 0.33 eV on average (15% of their mean size), and too high in 4. On the same structures the error was 0.34 eV (15%) in HSE06-D3(BJ), 0.43 eV (19%) in rev-vdW-DF2, 0.49 eV (21%) in RPBE. Of 8 differences over 0.3 eV between those cases, r²SCAN+rVV10 had the right sign in 8, and was off by 0.63 eV (39%) on average. Most of the references rest on desorption peaks with an assumed prefactor, and are uncertain by about 15%. The largest misses, on diamond, are each for one mechanism. RPBE has no dispersion term, so can put a state that dispersion binds, as it does a large adsorbed molecule, far too high. The methods' agreement is therefore also counted without it."}], "members": [{"member": "H", "r²SCAN+rVV10": 1.66, "HSE06-D3(BJ)": 1.72, "rev-vdW-DF2": 1.33, "RPBE": 1.4, "ωB97M-V on a cluster": 2.23}, {"member": "none", "r²SCAN+rVV10": 1.53, "HSE06-D3(BJ)": 1.61, "rev-vdW-DF2": 1.26, "RPBE": 1.3}], "agreement": {"margin": 0.03, "all methods but RPBE and ωB97M-V on a cluster": {"on_each_member's_sign": {"agree": 2, "disagree": 0}, "on_each_pair's_order": {"agree": 1, "disagree": 0}}, "all methods": {"on_each_member's_sign": {"agree": 2, "disagree": 0}, "on_each_pair's_order": {"agree": 1, "disagree": 0}}, "HSE06-D3(BJ) against r²SCAN+rVV10": {"on_each_member's_sign": {"agree": 2, "disagree": 0}, "on_each_pair's_order": {"agree": 1, "disagree": 0}, "mean_difference": 0.07, "mean_absolute_difference_as_percent_of_the_mean_size": 4.4, "mean_absolute_difference_in_changes_between_members_as_percent_of_their_mean_size": 15.4}, "rev-vdW-DF2 against r²SCAN+rVV10": {"on_each_member's_sign": {"agree": 2, "disagree": 0}, "on_each_pair's_order": {"agree": 1, "disagree": 0}, "mean_difference": -0.3, "mean_absolute_difference_as_percent_of_the_mean_size": 18.8, "mean_absolute_difference_in_changes_between_members_as_percent_of_their_mean_size": 46.2}, "RPBE against r²SCAN+rVV10": {"on_each_member's_sign": {"agree": 2, "disagree": 0}, "on_each_pair's_order": {"agree": 1, "disagree": 0}, "mean_difference": -0.245, "mean_absolute_difference_as_percent_of_the_mean_size": 15.4, "mean_absolute_difference_in_changes_between_members_as_percent_of_their_mean_size": 23.1}}}, {"quantity": "the largest rise on the whole way from the reactants to the products, any desorption included, in eV", "methods_and_checks": [{"for": ["H"], "about": "Plane-wave PAW DFT on slabs in the DFT code, with no zero-point terms. A learned potential proposed the structures, r²SCAN+rVV10 converged them, and any other method is a single point on those. This sort of step missed our check against measurements. Against 6 measured barriers to the desorption of H₂ from Si, Ge and diamond, and of HCl and HBr from Ge, with zero-point terms added and the lowest of our mechanisms for each, r²SCAN+rVV10 was off by 0.33 eV on average (15% of their mean size), and too high in 4. On the same structures the error was 0.34 eV (15%) in HSE06-D3(BJ), 0.43 eV (19%) in rev-vdW-DF2, 0.49 eV (21%) in RPBE. Of 8 differences over 0.3 eV between those cases, r²SCAN+rVV10 had the right sign in 8, and was off by 0.63 eV (39%) on average. Most of the references rest on desorption peaks with an assumed prefactor, and are uncertain by about 15%. The largest misses, on diamond, are each for one mechanism. RPBE has no dispersion term, so can put a state that dispersion binds, as it does a large adsorbed molecule, far too high. The methods' agreement is therefore also counted without it. A value “on a cluster” is a hybrid's on the slab, corrected to the named method on a cluster that is cut from it, and so isn't independent of that hybrid's."}, {"for": ["none"], "about": "Plane-wave PAW DFT on slabs in the DFT code, with no zero-point terms. A learned potential proposed the structures, r²SCAN+rVV10 converged them, and any other method is a single point on those. This sort of step missed our check against measurements. Against 6 measured barriers to the desorption of H₂ from Si, Ge and diamond, and of HCl and HBr from Ge, with zero-point terms added and the lowest of our mechanisms for each, r²SCAN+rVV10 was off by 0.33 eV on average (15% of their mean size), and too high in 4. On the same structures the error was 0.34 eV (15%) in HSE06-D3(BJ), 0.43 eV (19%) in rev-vdW-DF2, 0.49 eV (21%) in RPBE. Of 8 differences over 0.3 eV between those cases, r²SCAN+rVV10 had the right sign in 8, and was off by 0.63 eV (39%) on average. Most of the references rest on desorption peaks with an assumed prefactor, and are uncertain by about 15%. The largest misses, on diamond, are each for one mechanism. RPBE has no dispersion term, so can put a state that dispersion binds, as it does a large adsorbed molecule, far too high. The methods' agreement is therefore also counted without it."}], "members": [{"member": "H", "r²SCAN+rVV10": 1.66, "HSE06-D3(BJ)": 1.72, "rev-vdW-DF2": 1.33, "RPBE": 1.4, "ωB97M-V on a cluster": 2.23}, {"member": "none", "r²SCAN+rVV10": 1.53, "HSE06-D3(BJ)": 1.61, "rev-vdW-DF2": 1.26, "RPBE": 1.3}], "agreement": {"margin": 0.03, "all methods but RPBE and ωB97M-V on a cluster": {"on_each_member's_sign": {"agree": 2, "disagree": 0}, "on_each_pair's_order": {"agree": 1, "disagree": 0}}, "all methods": {"on_each_member's_sign": {"agree": 2, "disagree": 0}, "on_each_pair's_order": {"agree": 1, "disagree": 0}}, "HSE06-D3(BJ) against r²SCAN+rVV10": {"on_each_member's_sign": {"agree": 2, "disagree": 0}, "on_each_pair's_order": {"agree": 1, "disagree": 0}, "mean_difference": 0.07, "mean_absolute_difference_as_percent_of_the_mean_size": 4.4, "mean_absolute_difference_in_changes_between_members_as_percent_of_their_mean_size": 15.4}, "rev-vdW-DF2 against r²SCAN+rVV10": {"on_each_member's_sign": {"agree": 2, "disagree": 0}, "on_each_pair's_order": {"agree": 1, "disagree": 0}, "mean_difference": -0.3, "mean_absolute_difference_as_percent_of_the_mean_size": 18.8, "mean_absolute_difference_in_changes_between_members_as_percent_of_their_mean_size": 46.2}, "RPBE against r²SCAN+rVV10": {"on_each_member's_sign": {"agree": 2, "disagree": 0}, "on_each_pair's_order": {"agree": 1, "disagree": 0}, "mean_difference": -0.245, "mean_absolute_difference_as_percent_of_the_mean_size": 15.4, "mean_absolute_difference_in_changes_between_members_as_percent_of_their_mean_size": 23.1}}}, {"quantity": "the reaction energy, in eV", "methods_and_checks": [{"for": ["H"], "about": "Plane-wave PAW DFT on slabs in the DFT code, with no zero-point terms. A learned potential proposed the structures, r²SCAN+rVV10 converged them, and any other method is a single point on those. This sort of step missed our check against measurements. Against 6 measured barriers to the desorption of H₂ from Si, Ge and diamond, and of HCl and HBr from Ge, with zero-point terms added and the lowest of our mechanisms for each, r²SCAN+rVV10 was off by 0.33 eV on average (15% of their mean size), and too high in 4. On the same structures the error was 0.34 eV (15%) in HSE06-D3(BJ), 0.43 eV (19%) in rev-vdW-DF2, 0.49 eV (21%) in RPBE. Of 8 differences over 0.3 eV between those cases, r²SCAN+rVV10 had the right sign in 8, and was off by 0.63 eV (39%) on average. Most of the references rest on desorption peaks with an assumed prefactor, and are uncertain by about 15%. The largest misses, on diamond, are each for one mechanism. RPBE has no dispersion term, so can put a state that dispersion binds, as it does a large adsorbed molecule, far too high. The methods' agreement is therefore also counted without it. A value “on a cluster” is a hybrid's on the slab, corrected to the named method on a cluster that is cut from it, and so isn't independent of that hybrid's."}, {"for": ["none"], "about": "Plane-wave PAW DFT on slabs in the DFT code, with no zero-point terms. A learned potential proposed the structures, r²SCAN+rVV10 converged them, and any other method is a single point on those. This sort of step missed our check against measurements. Against 6 measured barriers to the desorption of H₂ from Si, Ge and diamond, and of HCl and HBr from Ge, with zero-point terms added and the lowest of our mechanisms for each, r²SCAN+rVV10 was off by 0.33 eV on average (15% of their mean size), and too high in 4. On the same structures the error was 0.34 eV (15%) in HSE06-D3(BJ), 0.43 eV (19%) in rev-vdW-DF2, 0.49 eV (21%) in RPBE. Of 8 differences over 0.3 eV between those cases, r²SCAN+rVV10 had the right sign in 8, and was off by 0.63 eV (39%) on average. Most of the references rest on desorption peaks with an assumed prefactor, and are uncertain by about 15%. The largest misses, on diamond, are each for one mechanism. RPBE has no dispersion term, so can put a state that dispersion binds, as it does a large adsorbed molecule, far too high. The methods' agreement is therefore also counted without it."}], "members": [{"member": "H", "r²SCAN+rVV10": 1.65, "HSE06-D3(BJ)": 1.67, "rev-vdW-DF2": 1.18, "RPBE": 1.08, "ωB97M-V on a cluster": 1.8}, {"member": "none", "r²SCAN+rVV10": 1.01, "HSE06-D3(BJ)": 0.96, "rev-vdW-DF2": 0.63, "RPBE": 0.47}], "agreement": {"margin": 0.03, "all methods but RPBE and ωB97M-V on a cluster": {"on_each_member's_sign": {"agree": 2, "disagree": 0}, "on_each_pair's_order": {"agree": 1, "disagree": 0}}, "all methods": {"on_each_member's_sign": {"agree": 2, "disagree": 0}, "on_each_pair's_order": {"agree": 1, "disagree": 0}}, "HSE06-D3(BJ) against r²SCAN+rVV10": {"on_each_member's_sign": {"agree": 2, "disagree": 0}, "on_each_pair's_order": {"agree": 1, "disagree": 0}, "mean_difference": -0.015, "mean_absolute_difference_as_percent_of_the_mean_size": 2.6, "mean_absolute_difference_in_changes_between_members_as_percent_of_their_mean_size": 10.9}, "rev-vdW-DF2 against r²SCAN+rVV10": {"on_each_member's_sign": {"agree": 2, "disagree": 0}, "on_each_pair's_order": {"agree": 1, "disagree": 0}, "mean_difference": -0.425, "mean_absolute_difference_as_percent_of_the_mean_size": 32.0, "mean_absolute_difference_in_changes_between_members_as_percent_of_their_mean_size": 14.1}, "RPBE against r²SCAN+rVV10": {"on_each_member's_sign": {"agree": 2, "disagree": 0}, "on_each_pair's_order": {"agree": 1, "disagree": 0}, "mean_difference": -0.555, "mean_absolute_difference_as_percent_of_the_mean_size": 41.7, "mean_absolute_difference_in_changes_between_members_as_percent_of_their_mean_size": 4.7}}}]}